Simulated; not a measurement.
{"formula": "WO3", "space_group": "P6_3cm", "property": "large polarons", "method": {"name": "r²SCAN, by Fröhlich's model and Feynman's solution of it, from the band masses, the Born charges and the vibrations at Γ", "program": "dft", "known_error": "In our tests on six simple semiconductors and halides, the electrons' coupling lay within 20% of the value that follows from measurements in five (listed by Devreese, arXiv:cond-mat/0004497) and was half of it in CuCl (whose measured phonon we took from memory), and holes, edges of d or f bands and compounds of Pb, Bi or Po weren't tested."}, "notes": ["Spin–orbit coupling is left out. Where an edge is made of the levels of W, other than s levels, it can change that carrier's mass severalfold, and the other values change with the mass.", "Masses are in electron masses, at the polar phonons' energy from each band edge, and α is the Fröhlich coupling. The model leaves out short-range forces, which can trap a carrier whatever its α.", "Here k is in the reciprocal vectors of the cell that is given.", "The remaining notes are on the crystal's structure and ground state.", "The gap in r²SCAN is typically 20 to 30% too narrow, by our tests.", "With spin–orbit coupling a gap in r²SCAN is usually too narrow, so it needn't be nearer the real one than the gap without."], "caution": "Some of these results are doubtful; see the notes after them.", "structure": {"cell": {"a": 7.385, "c": 7.674}, "sites": [["W", "6c", 0.471, 0, 0], ["O", "6c", 0.4969, 0, 0.2303], ["O", "12d", 0.2086, 0.4253, 0.4775]], "relaxed_in": "r²SCAN", "starting_structure": "a calculated one from the Materials Project"}, "values": {"electron_frohlich_coupling": null, "electron_polaron_binding_meV": null, "electron_polaron_mass_m_e": null, "hole_frohlich_coupling": null, "hole_polaron_binding_meV": null, "hole_polaron_mass_m_e": null, "mean_longitudinal_polar_phonon_meV": null}, "ground_state": {"method": "r²SCAN", "program": "dft", "energy_above_hull_meV_per_atom": 11, "magnetic_order": "none"}, "notes_on_the_results": {"notes": ["A vibration at Γ is imaginary, at 35i cm⁻¹, so the crystal would distort. That vibration's kinetic energy is 96% O.", "ε∞ is 4.74. What follows is for the undistorted crystal, and leaves out any vibration that stays imaginary with the long wave's own field. By the others, 1/ε∞ − 1/ε₀, as a mean over directions, is 0.164. The longitudinal polar modes that screen most lie between 44 and 120 meV. Of all this, only ε∞ counts as a value.", "Electrons, at a point near k = (0.11, 0, 0): the conductivity mass is 0.92, and α uses ⟨√m⟩² = 1.4. Summed over the polar modes, α is 2.49, and with a mean phonon of 88 meV the length √(ħ/2mω) is 5.6 Å. That is only a few atomic spacings, so the model's values are rough, and the carrier may well trap itself and hop. The polaron is bound by 226 meV, and its mass is 2.1. With the band's anisotropy, the coupling is taken to add to the polaron's mass as α = 3.65 would in a round band. By direction and band, the masses run from about 0.37 to 4.2 or more, so one mass stands for them only roughly. None of these numbers for the electrons counts as a value, since the crystal would distort.", "Holes, at Γ: the conductivity mass is 2.4, and α uses ⟨√m⟩² = 2.9, over 3 bands. Summed over the polar modes, α is 3.55, and with a mean phonon of 88 meV the length √(ħ/2mω) is 3.9 Å. The polaron is bound by 327 meV, and its mass is 9.3. With the band's anisotropy, the coupling is taken to add to the polaron's mass as α = 5.00 would in a round band. The bands' mixing, which is left out, would make the polaron heavier. By direction and band, the masses run from about 1.1 to 17 or more, so one mass stands for them only roughly. So heavy a carrier, with so short a length, may really be a small polaron, which this model doesn't describe. None of these numbers for the holes counts as a value, since the crystal would distort.", "The remaining notes are on the crystal's structure and ground state.", "The crystal lies 11 meV per atom above another structure of this formula, a measured one (COD 2106293) in space group P-1."]}, "run_times": {"this_property": ["r²SCAN DFPT Γ-point phonons, permittivity and Born charges with their ground state (24 atoms, 4×4×4 k-mesh, further k-points of its own for the field's response): 1.7 min on 16 vCPUs (AMD EPYC).", "r²SCAN single point with band energies, 2 runs (24 atoms, 3×3×3 k-mesh): 14 s (bands at 42 k-points) and 25 s (bands at 92 k-points) on 16 vCPUs (AMD EPYC).", "r²SCAN single point with band energies (24 atoms, 3×3×3 k-mesh, bands at 1 k-point): 13 s on 4 vCPUs (AMD EPYC).", "Together these used 39 vCPU-minutes."]}}